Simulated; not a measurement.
{"formula": "SbO(AsO4)", "space_group": "P2_12_12_1", "property": "point defect", "of": {"defect": "Si on Sb's site"}, "method": {"name": "HSE06 supercell at one k-point, with the atoms held where r²SCAN left them after a search in PBEsol, and corrected for its size", "program": "VASP 6.6.1, with our DFT code for the band gap and the permittivities, and pydefect 0.10.1 for the correction", "known_error": "Only two deep acceptors' levels were checked, which were 0.06 and 0.13 eV deeper than measured."}, "notes": ["Charges from +1 to −1 were calculated, in a supercell of 56 atoms whose images lie 9.8 Å apart. There, at one mean-value k-point, away from Γ, VASP relaxed ten defect structures with PBEsol, and then, with r²SCAN, the best at each charge that the defect held. A relaxation stops, often at its first step in the second functional, once it is predicted to gain under 4 meV more in the first or 8 meV in the second, and that gain is counted. One that runs out of steps may have up to 50 meV left. The size correction (after Kumagai and Oba) uses a static permittivity of 6.5 to 8.4 by axis.", "VASP then ran HSE06 on three of the defect's structures and on the perfect cell, with the atoms held. Those are the states that were stable in r²SCAN or might become so, and the hybrid hasn't tested any other charge. The valence-band top is the perfect cell's highest level, moved by r²SCAN's step from its k-point to the true top, and the gap of 4.0 eV is HSE06's by our DFT code. These values leave out spin–orbit coupling, which hardly changes the ground state's gap.", "This Si has no valence electron left to give once the defect's charge is −1, so at +1 the further holes are on the host's atoms. Only the nearest neighbours are listed, so longer bonds may be left out.", "The remaining notes are on the crystal's structure and ground state.", "The gap in r²SCAN is typically 20 to 30% too narrow, by our tests."], "caution": "Some of these results are doubtful; see the notes after them.", "values": {"host_band_gap_eV": 3.97, "stable_charges": [1, 0, -1], "transition_levels": [{"charges": "+1/0", "above_valence_band_eV": 1.18, "below_conduction_band_eV": 2.79}, {"charges": "0/-1", "above_valence_band_eV": 1.63, "below_conduction_band_eV": 2.34}]}, "structure": {"cell": {"a": 4.923, "b": 8.789, "c": 9.215}, "sites": [["Sb", "4a", 0.1171, 0.152, 0.3972], ["As", "4a", 0.1069, 0.5291, 0.7879], ["O", "4a", 0.0503, 0.5011, 0.9675], ["O", "4a", 0.0797, 0.8243, 0.0283], ["O", "4a", 0.1778, 0.6123, 0.2454], ["O", "4a", 0.1869, 0.0201, 0.8061], ["O", "4a", 0.2226, 0.706, 0.7494]], "relaxed_in": "r²SCAN", "starting_structure": "a calculated one from the Materials Project"}, "ground_state": {"method": "r²SCAN", "program": "our DFT code", "energy_above_hull_meV_per_atom": 0, "magnetic_order": "none"}, "notes_on_the_results": {"notes": ["As the Fermi level rises through the gap, the defect's charge goes from +1 to 0, then −1. (+1/0) lies 1.18 eV above the valence-band top and 2.79 eV below the conduction-band bottom. (0/−1) lies 1.63 eV above the valence-band top and 2.34 eV below the conduction-band bottom.", "Counting from the valence-band top, the study from r²SCAN's energies, in the same gap, has (+1/0) at 0.96 eV; (0/−1) at 1.79 eV.", "At a charge of −1, it has 6 O at 1.73 to 1.85 Å, where Sb had 6 O at 1.92 to 2.01 Å. At a charge of 0, with one unpaired electron and 89% of the atoms' spin on two O, it has 6 O at 1.75 to 1.82 Å, where Sb had 6 O at 1.92 to 2.01 Å. At a charge of +1, it has 6 O at 1.69 to 1.85 Å, where Sb had 6 O at 1.92 to 2.01 Å, and one O atom has moved 1.0 Å off its site, and two O have formed a bond of 1.54 Å.", "At a charge of +1, HSE06 leaves a force of 0.8 eV/Å, net of any in the perfect cell, on an atom, so that state might gain up to some tenths of an eV by relaxing.", "In the study in r²SCAN, the last hole at a charge of +1 is bound hardly more deeply, if at all, than one that traps itself in the perfect crystal, which gains 0.86 eV with its self-interaction avoided. So it may belong or pass to the host, and that charge may not be stable. HSE06 often makes so wide a gap too narrow, by a few tenths of an eV or, in the widest, by over 2 eV, so levels may lie further from one edge or both than is given, and one just inside the true gap may be missed.", "The remaining notes are on the crystal's structure and ground state.", "Only estimates put some other structures of this formula higher, so one may still be lower. They rest partly on a stored DFT result in our DFT code's r²SCAN+rVV10, shifted by a fit to the scale of our DFT code's r²SCAN, and partly on a structure that a learned potential relaxed, and DFT didn't."]}, "run_times": {"this_property": ["Our DFT code, r²SCAN single point (28 atoms, 24 k-points): 16 s on 4 vCPUs (AMD EPYC).", "Our DFT code, HSE06 single point with band energies (28 atoms, 45 k-points, bands at 1 k-point): 3.5 min on 16 vCPUs (AMD EPYC).", "Our DFT code, r²SCAN single point with band energies (28 atoms, 54 k-points, bands at 4 k-points): 37 s on 4 vCPUs (AMD EPYC).", "Our DFT code, r²SCAN DFPT Γ-point phonons, permittivity and Born charges with their ground state (28 atoms, 54 k-points, further k-points of its own for the field's response): 2.5 min on 16 vCPUs (AMD EPYC).", "pydefect, finite-size charge corrections, 11 runs: 2 to 3 s each on 4 vCPUs (AMD EPYC), summing to 31 s.", "Its runs, timed or not, include those on the perfect crystal, and the semilocal search for the defect's structures."]}}